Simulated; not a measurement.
{"formula": "Ba2Cu2IrO6", "space_group": "C2/m", "property": "magnetic ordering temperature, exchange couplings and magnons", "method": {"name": "r²SCAN linear response, with a classical Monte Carlo", "program": "The DFT code and UppASD 6.0.2", "known_error": "On insulators it came within a fifth of the measured ordering temperature for 10 of 16 in our first test, but within a quarter for only 3 of 11 in a second, where it gave 0.5 to 5 times the measured one."}, "notes": ["These values belong to the calculated collinear order, which may well not be the real one, and another order would have others.", "The spins are turned slightly, with all the electrons free to relax, and the energy is mapped on E = −Σ J e·e over pairs of unit vectors, so a positive J favours parallel spins.", "The response is on a k-mesh of 300 points, with 232 empty bands and a smearing of 0.1 eV.", "The response leaves out the U with which the crystal was relaxed.", "The Curie–Weiss temperature is much rougher than an ordering temperature, and can have the wrong sign where couplings compete.", "An element's sites are numbered as they come in the structure.", "The values leave out spin–orbit coupling.", "The remaining notes are on the crystal's structure and ground state.", "The ground state's two gaps alone don't show whether spin–orbit coupling has inverted the bands.", "The magnetic orders were compared without spin–orbit coupling, which is strong on Ir, and can change which is lowest.", "r²SCAN+U can choose the wrong magnetic order, or give one to a crystal that really has none."], "caution": "Some of these results are doubtful; see the notes after them.", "values": {"neel_temperature_K": null}, "structure": {"cell": {"a": 10.434, "b": 5.817, "c": 6.482, "beta": 127.2}, "sites": [["Ba", "4i", 0.2336, 0, 0.6764], ["Cu", "4i", 0.4084, 0, 0.2502], ["Ir", "2a", 0, 0, 0], ["O", "4i", 0.2336, 0, 0.2614], ["O", "8j", 0.0008, 0.2291, 0.7817]], "relaxed_in": "r²SCAN+U (U = 3 eV on Cu)", "starting_structure": "a calculated one from the Alexandria database"}, "ground_state": {"method": "r²SCAN+U", "program": "dft", "energy_above_hull_meV_per_atom": 72, "magnetic_order": "antiferromagnetic", "kind_of_order_is_decided_in_this_method": false}, "notes_on_the_results": {"notes": ["Since this calculation closes the gap, none of the figures below is given as a value.", "In this calculation it is a metal, although the ground state has a gap, so what follows are a metal's couplings and may be far from the insulator's. Its spins are Ir 2.62 μB, with what they induce around them. The moments on Cu (0.10 μB) and O2 (0.14 μB) count as induced, and not as spins.", "The chief couplings in meV, each with the first atom's number of such neighbours and how their spins lie: Ir–Ir −12.7 (2 at 5.82 Å, parallel), −7.0 (4 at 5.97 Å, opposed), −0.46 (4 at 6.07 Å, opposed), +0.47 (2 at 6.48 Å, parallel), +2.1 (2 at 11.63 Å, parallel). They are chosen by strength, number and nearness, and the strongest left out is Ir–Ir +1.3 (4 at 11.95 Å, parallel).", "All of one atom's couplings add up to: Ir +6.45 meV. In such a sum each counts as positive where it favours this order. The model fades them out between 7 and 14 Å, and each sum is of the faded ones, though the chief couplings are given whole. In the model, parallel spins lie 29 meV per spin above this order, with the structure held.", "Cooled in UppASD, the model ends in a spiral or canted state, 12 meV per spin below this order. That gain is 79.0% of the cooled state's energy. In that state the Ir–Ir pairs at 5.82 Å that are parallel in this order have a mean cosine of −0.81, and the Ir–Ir pairs at 5.97 Å that are opposed in this order have a mean cosine of −0.31.", "In a classical Monte Carlo (UppASD) the cooled state orders at 39 K, against 119 K in mean field. That state isn't the collinear order that was calculated. Couplings from small turns may not hold so far from the calculated order, so they suggest only that turning some spins would lower it. The Curie–Weiss temperature is −200 K.", "The remaining notes are on the crystal's structure and ground state.", "The crystal's relaxation began in space group R-3m with 11 atoms in the primitive cell, and didn't keep that symmetry.", "The magnetic order is undecided, since the states that were compared may fill their orbitals differently.", "The crystal has moments on Ir, which has no U, and in our tests on such compounds so narrow a gap in r²SCAN+U was typically a seventh of HSE06's."]}, "run_times": {"this_property": ["r²SCAN single point (22 atoms, 54 k-points, spin-polarised, light settings): 10 s on 16 vCPUs (AMD EPYC).", "r²SCAN single point with exchange couplings (22 atoms, 300 k-points, spin-polarised): 28 min on 32 vCPUs (AMD EPYC).", "UppASD, classical Heisenberg Monte Carlo temperature scan with the model's ground state (2 spins and 74 couplings per cell, supercells of some thousands of spins): 39 s on 16 vCPUs (AMD EPYC).", "Together these used 15 vCPU-hours."]}}